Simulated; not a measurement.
{"formula": "MnCoP", "space_group": "Pnma", "property": "relaxed structure and formation energy", "method": {"name": "r²SCAN", "program": "dft", "known_error": "On magnetic metals in our tests, it missed measured formation enthalpies by 0.08 eV per atom and volumes by 2% on average. Its competing phases and elements may have used any of our builds. Put on one zero, their energies agreed within 0.13 meV per atom in nine of ten, but about one magnetic run in fifty ended in another state."}, "notes": ["A learned potential took the relaxation's first steps, and DFT finished it. No distortion of lower symmetry was looked for, except any that an order of spins or orbitals brings, so the crystal may be unstable against one.", "The hull is built from a list of measured and predicted phases of these elements, in the same method. Most of those were relaxed by a learned potential and then loosely by DFT, which in a few left the potential's cell as it was.", "In our tests the cohesive energies of 22 transition metals missed by 0.4 eV per atom on average, and a compound carries its elements' errors in proportion.", "The states at the Fermi level are averaged over about 0.1 eV.", "r²SCAN puts the magnetic metals Cr, Fe and Co too low in energy beside many of their compounds, so one that has been made can seem unstable, most of all where that element is among its competing phases. In our tests, the formation energies of CoSb, Co₂P, Zr₂Co, HfCo₂, FeGe, FeSi and Cr₃Si lay about 0.1 to 0.2 eV per atom above measured ones, but those of Pt's alloys with Cr or Fe (CrPt₃, FePt, FePt₃ and Fe₃Pt) lay about as far below.", "r²SCAN can give a metal moments that are too large, or that the real one lacks, and can choose the wrong order.", "r²SCAN's large moments on Mn made several metals' volumes over 5% too large in our tests."], "structure": {"cell": {"a": 5.926, "b": 3.45, "c": 6.631}, "sites": [["Mn", "4c", 0.0263, 0.25, 0.1683], ["Co", "4c", 0.1413, 0.25, 0.5659], ["P", "4c", 0.269, 0.25, 0.8748]], "relaxed_in": "r²SCAN", "before_relaxation": {"source": "a measured one from the Crystallography Open Database", "space_group": "Pnma", "cell": {"a": 5.937, "b": 3.5, "c": 6.716}, "sites": [["Mn", "4c", 0.0279, 0.25, 0.1688], ["Co", "4c", 0.1425, 0.25, 0.5643], ["P", "4c", 0.2674, 0.25, 0.8741]]}}, "values": {"formation_energy_eV_per_atom": -0.642, "energy_above_hull_meV_per_atom": 0, "cohesive_energy_eV_per_atom": 4.42, "band_gap_eV": 0.0, "states_at_fermi_level_per_eV_per_atom": 0.29, "unenhanced_sommerfeld_coefficient_mJ_per_K2_per_mol_of_atoms": 0.68, "density_g_per_cm3": 7.1, "volume_Å3_per_atom": 11.3, "magnetic_order": "ferromagnetic", "kind_of_order_is_decided_in_this_method": true, "net_moment_μB_per_formula_unit": 3.13, "dimensions_of_bonding": 3, "is_polar": false, "nearest_neighbours_Å": {"Co–P": 2.18, "Mn–P": 2.42}, "neighbours": {"Mn": "5 P (1 at 2.42, 2 at 2.47 and 2 at 2.51 Å), 6 Co at 2.66 to 2.76 Å and 2 Mn at 2.84 Å", "Co": "4 P (1 at 2.18, 2 at 2.21 and 1 at 2.24 Å), 2 Co at 2.56 Å and 6 Mn at 2.66 to 2.76 Å [CoP₄ tetrahedron, angles 100 to 117°]", "P": "4 Co (1 at 2.18, 2 at 2.21 and 1 at 2.24 Å) and 5 Mn (1 at 2.42, 2 at 2.47 and 2 at 2.51 Å)"}, "lowest_mixture_of_other_formulas": [{"formula": "Mn3CoP2", "space_group": "Pmc2_1", "share_of_atoms": 0.667, "formation_energy_eV_per_atom": -0.565, "structure_is_by_analogy": true}, {"formula": "Co2P", "space_group": "Fm-3m", "share_of_atoms": 0.333, "formation_energy_eV_per_atom": -0.455, "structure_is_by_analogy": true}], "energy_above_that_mixture_meV_per_atom": -113}, "measured": ["Measured at an unlisted temperature: a = 5.937 Å, b = 3.500 Å and c = 6.716 Å (Radhakrishna et al., Journal of Physics: Condensed Matter 2, 3359, 1990; COD 1527967). The relaxed volume is 2.9% smaller. In the measured cell, the relaxed fractional coordinates put every atom within 0.02 Å of its measured place.", "The measured magnetic order is ferromagnetic (quoted by Shen et al., Journal of the American Chemical Society, 2021).", "The measured net moment is 3.03 μB per formula unit, from the magnetisation (Fruchart et al., Journal of Applied Physics, 1969).", "The measured Curie temperature is 578 K, from magnetisation against temperature, on a polycrystal (Levin et al., APL Materials, 2020).", "A real order can be non-collinear, or repeat over a longer distance than any of the few arrangements that are calculated.", "A measured moment includes the orbital part, which a calculation without spin–orbit coupling leaves out.", "Measured: net moment 1.01 μB/atom (from the magnetisation).", "Measured: saturation moment per atom 1 μB (approximate).", "Measured: volume 11.63 Å³/atom (diffraction).", "Measured: volume 11.64 Å³/atom (diffraction)."], "notes_on_the_results": {"notes": ["Through its 5 P, Mn shares edges with 6 Mn and 6 Co, and corners with 8 Mn (Mn–P–Mn 136 to 139°) and 8 Co. Through its 4 P, Co shares edges with 6 Mn and 2 Co, and corners with 8 Mn and 8 Co (Co–P–Co 103 to 129°).", "The formation energy is relative to antiferromagnetic δ-Mn (lower in r²SCAN than its usual form), ferromagnetic fcc Co (lower in r²SCAN than its usual form) and black P (measured enthalpies usually start from red P or else from white P, which lies higher).", "The Co₂P in the mixture lies 50 meV per atom below a measured form, which is in space group Pnma (COD 9009202).", "Another structure of this formula, one built by analogy with a form of MnNiP, in space group P-62m, lies 34 meV per atom above the crystal.", "The relaxed crystal is itself among the listed phases, one from the Materials Project, and the Materials Project or the COD lists a sample in its space group.", "Its electrons could fill whole bands, but these overlap the next by at least 0.70 eV."]}, "run_times": {"relaxation_and_ground_state": ["r²SCAN single point, 4 runs (12 atoms, spin-polarised): from 14 s (72 k-points) to 24 s (320 k-points, light settings) on 4 vCPUs (AMD EPYC), summing to 77 s.", "r²SCAN single point, 16 runs (spin-polarised): from 9 s (12 atoms, 360 k-points, light settings) to 64 s (24 atoms, 300 k-points) on 16 vCPUs (AMD EPYC), summing to 5.9 min.", "r²SCAN relaxation, 3 runs (spin-polarised, 6 steps): from 18 s (12 atoms, 280 k-points) to 47 s (24 atoms, 162 k-points) on 16 vCPUs (AMD EPYC), summing to 97 s.", "r²SCAN single point with band energies (12 atoms, 660 k-points, bands at 282 k-points, spin-polarised): 26 s on 16 vCPUs (AMD EPYC).", "Together these used 2.2 vCPU-hours."]}}